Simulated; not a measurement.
{"material": "amorphous Si oxynitride with 30% N", "nominal_atomic_percent": {"N": 19.05, "O": 44.44, "Si": 36.51}, "how_its_cells_were_made": "The learned potential PET-MAD-S 1.6 cooled 6 melts of about 101 atoms (starting temperature 4100 to 4400 K) at 91 to 96 K/ps, with its pressure corrected to DFT's, to 45% of their starting temperature, and then to 300 K in a few ps. VASP, in r²SCAN+rVV10 without spin, then relaxed each glass's atoms and volume at 0 K. Springs kept the hot anions from pairing. So fast a quench leaves more disorder than a real glass has, and the composition may really crystallise or unmix.", "cell": "Number 4 of 6. One cell's values scatter about the glass's.", "atoms_in_the_cell": {"N": 18, "O": 43, "Si": 35}, "structure": {"method": "A learned potential's quench, last relaxed in r²SCAN+rVV10 by our DFT code.", "cubic_cell_side_angstrom": 10.656, "positions_angstrom": {"N": [[9.79, 2.9, 3.81], [5.77, 1.79, 0.81], [6.98, 0.06, 4.54], [2.91, 0.92, 1.77], [5.47, 2.71, 8.68], [0.36, 0.5, 2.7], [4.59, 1.57, 6.31], [7.4, 1.42, 7.09], [1.87, 9.65, 9.44], [3.05, 7.45, 5.11], [8.66, 9.61, 6.54], [2.3, 5.63, 1.1], [5.03, 8.71, 4.27], [3.45, 3.26, 0.22], [7.26, 8.88, 2.4], [8.26, 1.16, 9.92], [1.1, 6.13, 3.12], [1.88, 8.72, 1.76]], "O": [[9.87, 8.14, 3.2], [3.06, 7.63, 10.45], [3.9, 6.81, 2.7], [5.49, 10.58, 8.18], [7.59, 7.97, 4.75], [2.61, 1.95, 5.06], [6.33, 4.07, 6.42], [3.62, 9.44, 6.72], [0.43, 7.42, 10.42], [2.47, 3.05, 7.53], [2.29, 0.65, 7.73], [0.64, 9.63, 6.96], [1.36, 1.63, 10.31], [4.53, 5.61, 10.13], [7.24, 4.11, 4.01], [3.83, 0.94, 9.79], [6.27, 8.5, 6.76], [4.77, 8.03, 8.72], [4.26, 4.98, 7.56], [1.99, 7.65, 7.55], [2.53, 10.01, 4.11], [8.48, 1.67, 1.83], [5.49, 5.98, 4.71], [8.77, 7.2, 1.01], [8.75, 3.38, 8.4], [10.28, 5.11, 1.1], [9.32, 5.66, 4.1], [2.17, 5.01, 9.16], [1.27, 3.27, 1.85], [9.16, 5.68, 9.59], [6.74, 5.1, 8.79], [9.38, 9.72, 0.98], [9.5, 9.51, 9.08], [1.89, 5.33, 6.46], [5.01, 9.96, 1.52], [8.45, 6.81, 7.08], [0.36, 7.26, 5.43], [9.91, 1.03, 7.74], [7.09, 9.53, 10.43], [5.62, 7.63, 0.56], [7.71, 3.65, 0.13], [4.83, 1.2, 3.46], [4.67, 3.58, 4.4]], "Si": [[1.69, 8.43, 0.04], [2.21, 2.27, 0.96], [8.59, 1.79, 8.33], [7.74, 0.21, 5.94], [4.46, 7.08, 4.19], [5.69, 4.28, 7.91], [9.85, 1.61, 2.78], [3.54, 9.1, 4.98], [10.46, 6.83, 3.97], [7.84, 8.02, 6.36], [1.01, 4.89, 1.89], [9.87, 6.4, 0.16], [4.71, 2.28, 10.18], [1.79, 6.9, 6.11], [1.99, 9.27, 7.75], [2.35, 6.98, 2.21], [1.82, 10.36, 2.6], [5.93, 4.45, 4.91], [8.87, 8.51, 1.97], [5.75, 1.41, 7.54], [8.82, 4.17, 3.97], [3.11, 4.9, 10.5], [2.29, 0.64, 9.43], [7.53, 2.08, 0.56], [2.9, 1.79, 6.67], [4.24, 2.04, 4.68], [2.68, 4.64, 7.68], [5.13, 9.12, 7.63], [4.67, 0.84, 1.89], [6.72, 9.14, 4.02], [6.24, 9.02, 1.06], [8.11, 4.49, 9.41], [9.87, 10.05, 7.59], [8.59, 10.15, 10.27], [4.56, 7.23, 10.11]]}}, "density": {"method": "The volume that VASP's r²SCAN+rVV10 gave after the learned potential's quench.", "known_error": "It was 4% from the measured density (root mean square) in 45 oxide glasses and dense films.", "g_per_cm3": 2.64}, "thermal_conductivity": {"method": "Calculated by the harmonic theory of Allen and Feldman, in r²SCAN+rVV10 without spin, by our plane-wave PAW DFT code. That relaxed the cell's atoms again at its volume, to 0.003 eV/Å, and found its force constants by perturbation theory, at 500 eV and Γ. They were interpolated to 4×4×4 wavevectors, with the long-ranged forces of the Born charges. A mode's diffusivity sums its couplings to the others by the heat flux, and we gave that sum's delta function a Gaussian's standard deviation of 1.7 meV, which is four spacings of the lower half of the modes. The modes have Bose–Einstein statistics, and the structure is frozen at every temperature. Anharmonicity, the long free paths of sound waves, any electrons' heat and a film's interfaces are left out.", "known_error": "It usually reads low, and it failed its check on films. For about 55 bulk oxide glasses at room temperature, it gave a median 0.8 of the measured value, and 0.65 to 1.1 for eight in ten. About a quarter of those were measured as diffusivities, which we multiplied by our own heat capacities. For 19 oxide and nitride films the median was 0.8 too, but that range was 0.5 to 1.6, and it predicted the changes between one laboratory's films no better than assuming none. In–Zn and In–Ga–Zn oxides read 0.45 to 0.75, and no oxide of Hf or Zr could be checked. Other temperatures are nearly unchecked, and the cold values can be much lower still, as Si₃N₄'s was at 100 K.", "at_300_k_w_per_m_k": 1.0, "along_x_y_and_z_at_300_k_w_per_m_k": [0.935, 1.08, 0.997], "by_temperature_w_per_m_k": {"100 K": 0.423, "150 K": 0.639, "200 K": 0.798, "250 K": 0.915, "300 K": 1.0, "400 K": 1.12, "500 K": 1.2, "600 K": 1.25}}, "dielectric_response": {"method": "Perturbation theory in r²SCAN+rVV10 by our DFT code, on a shifted 2×2×2 mesh, with the ions' part from the harmonic modes at Γ. One soft mode can dominate that part in a cell.", "known_error": "These weren't themselves checked against measurements. In 356 oxide cells both constants were a median 2% above those of a method in VASP, whose static constant erred by about 25% against measured oxides. That one was 1.6 to 1.8 times too high for five of nine films with much La or Zr, and only 0.4 to 0.6 of the four highest measured constants, those of Nb₂O₅, SrTa₂O₆, LaLuO₃ and a bismuth borate.", "electronic_dielectric_constant": 2.81, "static_dielectric_constant": 5.58, "mean_born_charges_e": {"N": -2.07, "O": -1.74, "Si": 3.21}}, "run_times": ["r²SCAN+rVV10 relaxation, perturbation theory with a field and Allen–Feldman sums in our DFT code (96 atoms): 454 s on 16 vCPUs (AMD EPYC)."]}